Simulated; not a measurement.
{"formula": "MgCuZn11", "space_group": "C2/m", "property": "plasma frequency and Fermi velocity", "method": {"name": "r²SCAN", "program": "The DFT code and BoltzTraP2 26.3.1", "known_error": "In our tests on 28 metals, its plasma frequencies missed the measured ones by 13% in the median and were mostly too high, most of all in the magnets Fe and FeSn, at 1.7 and 2.6 times the measured."}, "notes": ["BoltzTraP2 interpolated the bands from 6422 irreducible k-points. The sums over the Fermi surface are at 300 K, without spin–orbit coupling. The plasma frequency is Drude's, unscreened. All electrons are taken to have one mean free path λ, which isn't calculated. Correlations that make electrons heavier are left out."], "values": {"plasma_frequency_eV": 6.96, "rms_fermi_velocity_1e5_m_per_s": 9.17, "resistivity_times_mean_free_path_1e-16_ohm_m2": 9.98, "lowest_plasma_frequency_eV": 6.6, "highest_plasma_frequency_eV": 7.39, "resistivity_times_mean_free_path_along_best_axis_1e-16_ohm_m2": 9.29, "resistivity_times_mean_free_path_along_worst_axis_1e-16_ohm_m2": 10.4}, "structure": {"cell": {"a": 5.061, "b": 12.372, "c": 6.585, "beta": 112.27}, "sites": [["Mg", "2a", 0, 0, 0], ["Cu", "2c", 0, 0, 0.5], ["Zn", "2d", 0, 0.5, 0.5], ["Zn", "4e", 0.25, 0.25, 0], ["Zn", "8j", 0.1138, 0.3923, 0.2183], ["Zn", "8j", 0.167, 0.1731, 0.3545]], "relaxed_in": "r²SCAN", "starting_structure": "a calculated one from the Alexandria database"}, "ground_state": {"method": "r²SCAN", "program": "dft", "energy_above_hull_meV_per_atom": 37, "magnetic_order": "none"}, "notes_on_the_results": {"notes": ["The plasma frequency is 7.39 eV along a, 6.87 along b and 6.60 normal to the ab plane, with a root mean square of 6.96. On their own k-mesh, these sums have 0.32 states per eV and atom at the Fermi level.", "The resistivity times λ is 9.29 × 10⁻¹⁶ Ω m² at 3° from a and 10.4 across that direction, with a harmonic mean of 9.98."]}, "run_times": {"this_property": ["r²SCAN single point with band energies, 13 runs (13 atoms, 240 k-points): from 14 s (bands at 124 k-points) to 54 s (bands at 1,606 k-points) on 16 vCPUs (AMD EPYC), summing to 7.8 min.", "BoltzTraP2, band interpolation and Boltzmann transport, 4 runs (13 atoms, 7 bands): from 9 s (124 irreducible k-points) to 39 s (2,390 irreducible k-points) on 4 vCPUs (AMD EPYC), summing to 71 s.", "BoltzTraP2, band interpolation and Boltzmann transport (13 atoms, 7 bands, 6,422 irreducible k-points): 1.7 min on 32 vCPUs (AMD EPYC).", "Together these used 3.1 vCPU-hours."]}}